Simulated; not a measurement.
{"material": "amorphous SiO₂/largely crystalline HfO₂ with an oxide layer of 75% Pa and 25% In", "family": "dipole layers between amorphous silica and largely crystalline hafnia", "design": {"dopant": "In", "codopant": "Pa", "share": 75}, "added_cations_1e14_per_cm2": {"In": 1.81, "Pa": 5.44}, "method": "Learned potentials made this structure. NEP89 quenched the two films, and PET-MAD relaxed them, and then, with every mass set to 25 u, melted the middle of the stack at 5000 K, held it at 3200 K for 4.5 ps, cooled it to 1400 K in 9 ps and then to 100 K, and relaxed it. r²SCAN at 500 eV (PAW, Γ point, dipole correction) then relaxed it for up to 12 steps, towards 0.12 eV/Å. Atoms tagged 0 stayed where the potentials put them, and those tagged 2 moved as one body. The undoped stacks' and crystalline oxides' values were calculated beforehand in the DFT code, with the same PAW files. A threshold shift is the vacuum step of a blank, which is the same stack with a layer of HfO₂, less this stack's.", "check_against_measurements": "This method missed its check: for six elements, differences between mean shifts were 0.32 V off, where 0.25 was allowed and predicting no change gives 0.44. That supports a large change's direction, and not its size. The other quantities are unchecked. No measured shift was compared for In. No measured shift was compared for Pa.", "limits": "There is no silicon channel, gate metal or fixed charge, and the layer was put at the interface by hand. The potentials have no explicit long-range electrostatics. PET-MAD's energies favour large dipoles more than r²SCAN's do, so it probably exaggerates differences between layers. The slab's free faces can set its gap. The melt's height is fixed by an assumed volume for each oxide, which the added thickness mostly repeats.", "note": "This is one small glass. Its step scatters from glass to glass by 0.6 to 1.2 V, depending on the layer, so only the mean of many is a prediction. A state's shares are as the DFT code divides it among the atoms, and another division would give other shares.", "zero_of_the_shifts": "The blank only adds HfO₂ to HfO₂, which should shift nothing, yet its vacuum step lies 0.26 ± 0.05 V from that of the stack with no layer, for an unknown cause. So the zero of these shifts is unsure by about that much, and those from the blank were mostly more negative than the measured ones. This layer's mean shift is negative from the blank and positive from the stack with no layer, so the calculation doesn't show which way it moves a threshold.", "threshold_shift_of_all_cells_V": {"mean": -0.176, "standard_error": 0.06, "cells": 127, "mean_from_the_stack_with_no_layer": 0.085}, "r2SCAN": {"vacuum_step_hafnia_less_silica_eV": -0.82, "slab_gap_eV": 2.715, "highest_filled_state_shares": {"O": 0.96, "Si": 0.01, "Hf": 0.02, "Pa": 0.01, "In": 0.0}, "lowest_empty_state_shares": {"O": 0.08, "Si": 0.0, "Hf": 0.0, "Pa": 0.91, "In": 0.0}, "threshold_shift_V": -0.806, "largest_force_left_eV_per_angstrom": 0.116, "dopants": {"In": {"effective_coordination_number": 4.28, "oxygen_bond_angstrom": 2.09, "share_of_its_oxygens_on_Si": 0.67, "share_of_its_oxygens_on_Hf": 0.11}, "Pa": {"effective_coordination_number": 5.28, "oxygen_bond_angstrom": 2.174, "share_of_its_oxygens_on_Si": 0.41, "share_of_its_oxygens_on_Hf": 0.48}}, "Si_O_Si_bridges": 39, "oxygens_on_one_Si": 18, "O_O_bonds": 0}, "structure_from_the_learned_potentials": {"cell_angstrom": [10.5, 10.5, 30.0], "elements": "O Si O O O O O O O O O O O Si Si Si O O Si Si O O O O Si Si O Si Si O Si O Si O O O O Si O Si Si O O O Si O O O O O Si O O O O O O O Si O Si O Si O O Si Si Si Si O O O O Hf O O O Hf O O O Hf O O Hf O O Hf Hf O O Hf O O O O Hf O O O O Hf Hf O Hf O Hf Hf O Hf O O O Hf O O Hf O O Hf O O O Hf Hf O Hf O O O O Hf Hf O O Hf O O O O O Hf O O O O O Pa O O O O O O O O Pa O O O O In In Pa Pa O O Pa O Pa", "tags": "10011000111011110011001000001110011011000111110101101001111000011100110012112122211122112221111112212122222121121222112122112111221221122111222111111111111111111111111111", "positions_angstrom": [[9.047, 8.168, 12.769], [8.002, 7.991, 6.24], [7.133, 3.147, 7.61], [8.059, 6.465, 9.624], [2.942, 3.81, 14.786], [8.863, 3.274, 5.703], [6.727, 7.056, 5.853], [1.797, 2.548, 8.69], [5.754, 6.636, 12.721], [5.209, 4.042, 12.658], [1.366, 6.228, 10.829], [3.029, 1.208, 6.775], [7.702, 0.679, 14.756], [6.418, 10.403, 14.114], [9.178, 4.216, 13.267], [4.052, 4.276, 15.902], [7.755, 9.486, 5.578], [6.931, 1.698, 5.354], [5.25, 5.39, 11.826], [9.801, 1.524, 12.045], [6.109, 5.636, 7.986], [7.339, 0.576, 7.714], [0.069, 4.075, 10.027], [2.779, 5.827, 8.591], [5.842, 5.8, 6.398], [6.678, 1.872, 8.481], [9.803, 2.257, 8.158], [6.895, 0.259, 6.155], [4.549, 8.823, 9.606], [8.87, 0.216, 11.883], [0.75, 4.793, 11.326], [10.271, 7.116, 8.371], [10.006, 3.238, 6.84], [0.404, 1.226, 13.2], [4.093, 1.502, 11.452], [5.298, 10.439, 6.157], [6.183, 5.16, 10.527], [5.581, 0.854, 11.194], [10.113, 4.796, 7.286], [2.876, 5.554, 6.991], [8.895, 7.682, 9.029], [6.645, 1.626, 10.133], [7.839, 4.956, 13.705], [5.118, 9.847, 10.704], [9.464, 9.24, 11.629], [8.996, 2.901, 12.297], [8.03, 8.326, 7.824], [3.812, 5.734, 11.114], [1.516, 6.285, 6.406], [6.64, 8.774, 14.205], [8.256, 0.896, 16.26], [4.183, 9.732, 8.323], [6.281, 0.549, 12.612], [0.881, 2.665, 6.191], [4.234, 6.1, 6.268], [9.13, 8.807, 10.125], [2.543, 8.829, 13.433], [3.157, 8.079, 10.068], [2.804, 6.473, 10.103], [3.01, 3.944, 6.798], [10.464, 6.344, 6.947], [6.355, 4.455, 5.583], [4.367, 0.51, 7.361], [10.123, 5.306, 12.421], [0.18, 1.541, 10.625], [6.479, 6.25, 9.408], [2.219, 2.569, 7.11], [7.271, 3.165, 5.998], [0.333, 2.6, 9.409], [5.638, 7.644, 9.456], [9.401, 7.14, 5.941], [5.075, 1.674, 8.263], [3.897, 7.455, 20.989], [9.176, 10.087, 24.218], [4.078, 10.122, 20.606], [2.654, 7.009, 18.832], [5.676, 8.624, 22.825], [9.048, 6.338, 20.427], [2.176, 0.847, 22.638], [2.177, 3.372, 22.827], [7.426, 0.881, 24.594], [7.105, 8.854, 18.266], [2.085, 0.85, 16.469], [0.456, 7.518, 17.281], [7.425, 7.505, 23.115], [3.924, 6.132, 24.586], [5.235, 5.252, 15.377], [2.335, 6.954, 16.815], [2.176, 10.089, 24.22], [3.927, 8.939, 24.646], [9.174, 0.841, 22.635], [5.735, 0.808, 20.42], [8.054, 4.728, 17.046], [9.887, 1.202, 16.198], [1.776, 4.423, 19.891], [7.378, 7.322, 21.076], [9.07, 6.396, 17.17], [3.926, 0.881, 24.59], [2.176, 8.622, 22.828], [9.341, 6.736, 15.152], [5.677, 6.098, 22.633], [2.26, 6.205, 20.588], [3.926, 2.256, 23.119], [9.176, 3.367, 22.83], [5.676, 4.841, 24.215], [7.423, 3.691, 24.645], [3.924, 7.508, 23.117], [0.386, 3.405, 18.917], [7.425, 8.939, 24.642], [3.831, 8.711, 19.114], [3.909, 2.103, 20.968], [0.427, 3.688, 24.645], [7.562, 4.931, 20.15], [5.677, 10.09, 24.218], [9.178, 8.618, 22.827], [0.423, 6.129, 24.595], [7.312, 3.539, 18.404], [8.637, 7.588, 18.826], [9.179, 6.091, 22.634], [2.32, 0.831, 20.482], [2.17, 6.096, 22.636], [3.927, 3.691, 24.645], [0.445, 1.843, 20.897], [9.036, 1.001, 20.424], [0.426, 7.502, 23.12], [5.244, 10.104, 18.206], [5.812, 6.089, 20.382], [7.43, 1.989, 17.073], [0.427, 8.938, 24.646], [7.425, 6.132, 24.586], [4.088, 4.951, 20.672], [2.176, 4.84, 24.218], [7.425, 2.254, 23.12], [8.265, 9.924, 16.995], [2.792, 1.375, 13.878], [0.426, 2.253, 23.119], [5.676, 3.373, 22.824], [7.422, 10.177, 19.877], [7.248, 7.364, 16.666], [2.047, 9.826, 19.154], [5.679, 0.847, 22.638], [9.176, 4.839, 24.219], [0.424, 0.879, 24.59], [5.624, 7.616, 19.018], [0.822, 3.506, 17.023], [0.48, 9.287, 15.235], [1.713, 3.729, 12.016], [2.311, 10.465, 12.488], [5.661, 2.268, 19.064], [5.058, 0.221, 14.896], [4.381, 2.878, 16.756], [7.364, 1.954, 21.076], [10.076, 0.013, 18.957], [9.96, 5.268, 18.88], [5.603, 4.81, 18.649], [0.432, 7.079, 20.984], [3.887, 3.601, 19.005], [3.245, 5.109, 17.081], [1.759, 6.576, 14.89], [0.591, 9.258, 11.82], [2.242, 2.115, 18.914], [4.208, 0.641, 16.631], [3.484, 3.106, 12.795], [1.063, 2.402, 15.256], [6.817, 6.675, 14.585], [9.034, 2.616, 19.19], [10.124, 3.733, 14.49], [0.347, 7.584, 13.875], [3.194, 8.707, 16.998], [0.529, 9.833, 17.27]]}, "structure_after_r2SCAN": {"cell_angstrom": [10.5, 10.5, 30.0], "elements": "O Si O O O O O O O O O O O Si Si Si O O Si Si O O O O Si Si O Si Si O Si O Si O O O O Si O Si Si O O O Si O O O O O Si O O O O O O O Si O Si O Si O O Si Si Si Si O O O O Hf O O O Hf O O O Hf O O Hf O O Hf Hf O O Hf O O O O Hf O O O O Hf Hf O Hf O Hf Hf O Hf O O O Hf O O Hf O O Hf O O O Hf Hf O Hf O O O O Hf Hf O O Hf O O O O O Hf O O O O O Pa O O O O O O O O Pa O O O O In In Pa Pa O O Pa O Pa", "tags": "10011000111011110011001000001110011011000111110101101001111000011100110012112122211122112221111112212122222121121222112122112111221221122111222111111111111111111111111111", "positions_angstrom": [[9.084, 8.166, 12.738], [8.002, 7.991, 6.24], [7.133, 3.147, 7.61], [8.069, 6.464, 9.628], [3.036, 3.914, 14.683], [8.863, 3.274, 5.703], [6.727, 7.056, 5.853], [1.797, 2.548, 8.69], [5.851, 6.715, 12.682], [5.281, 4.113, 12.675], [1.393, 6.257, 10.805], [3.029, 1.208, 6.775], [7.878, 0.775, 14.628], [6.535, 10.52, 14.061], [9.208, 4.248, 13.222], [4.165, 4.402, 15.78], [7.755, 9.486, 5.578], [6.931, 1.698, 5.354], [5.308, 5.455, 11.831], [9.804, 1.551, 12.021], [6.109, 5.636, 7.986], [7.339, 0.576, 7.714], [0.064, 4.099, 9.996], [2.779, 5.827, 8.591], [5.842, 5.8, 6.398], [6.678, 1.872, 8.481], [9.803, 2.257, 8.158], [6.895, 0.259, 6.155], [4.579, 8.836, 9.606], [8.883, 0.238, 11.857], [0.776, 4.817, 11.276], [10.271, 7.116, 8.371], [10.006, 3.238, 6.84], [0.45, 1.281, 13.143], [4.134, 1.57, 11.373], [5.298, 10.439, 6.157], [6.183, 5.161, 10.507], [5.614, 0.892, 11.158], [10.113, 4.796, 7.286], [2.876, 5.554, 6.991], [8.895, 7.682, 9.029], [6.684, 1.654, 10.115], [7.888, 5.029, 13.636], [5.127, 9.882, 10.694], [9.472, 9.254, 11.611], [9.001, 2.928, 12.251], [8.03, 8.326, 7.824], [3.844, 5.783, 11.141], [1.516, 6.285, 6.406], [6.72, 8.89, 14.142], [8.423, 1.021, 16.138], [4.183, 9.732, 8.323], [6.341, 0.627, 12.555], [0.881, 2.665, 6.191], [4.234, 6.1, 6.268], [9.138, 8.827, 10.106], [2.627, 9.004, 13.31], [3.186, 8.09, 10.05], [2.838, 6.487, 10.096], [3.01, 3.944, 6.798], [10.464, 6.344, 6.947], [6.355, 4.455, 5.583], [4.367, 0.51, 7.361], [10.174, 5.319, 12.385], [0.2, 1.555, 10.608], [6.491, 6.257, 9.4], [2.219, 2.569, 7.11], [7.271, 3.165, 5.998], [0.331, 2.62, 9.396], [5.675, 7.666, 9.455], [9.401, 7.14, 5.941], [5.075, 1.674, 8.263], [4.042, 7.673, 20.833], [9.339, 10.309, 24.06], [4.225, 10.324, 20.455], [2.844, 7.173, 18.688], [5.839, 8.846, 22.667], [9.223, 6.53, 20.294], [2.339, 1.069, 22.48], [2.34, 3.594, 22.668], [7.589, 1.103, 24.436], [7.271, 8.996, 18.158], [2.167, 0.946, 16.372], [0.652, 7.643, 17.148], [7.588, 7.727, 22.957], [4.087, 6.353, 24.428], [5.315, 5.434, 15.272], [2.53, 7.091, 16.684], [2.339, 10.311, 24.062], [4.09, 9.161, 24.488], [9.337, 1.063, 22.477], [5.903, 0.995, 20.274], [8.171, 4.911, 16.917], [10.068, 1.276, 16.096], [1.979, 4.625, 19.668], [7.547, 7.523, 20.906], [9.241, 6.535, 17.073], [4.089, 1.103, 24.432], [2.339, 8.844, 22.669], [9.456, 6.794, 15.036], [5.84, 6.32, 22.475], [2.43, 6.386, 20.444], [4.089, 2.478, 22.961], [9.339, 3.589, 22.672], [5.839, 5.062, 24.057], [7.586, 3.913, 24.487], [4.087, 7.73, 22.958], [0.559, 3.556, 18.794], [7.588, 9.161, 24.483], [4.0, 8.883, 18.992], [4.058, 2.313, 20.793], [0.59, 3.91, 24.487], [7.736, 5.118, 20.011], [5.84, 10.312, 24.06], [9.34, 8.84, 22.669], [0.586, 6.351, 24.437], [7.465, 3.695, 18.27], [8.85, 7.783, 18.688], [9.342, 6.313, 22.476], [2.477, 1.015, 20.332], [2.333, 6.318, 22.478], [4.09, 3.912, 24.486], [0.608, 2.076, 20.733], [9.182, 1.198, 20.289], [0.588, 7.724, 22.962], [5.403, 10.25, 18.08], [5.989, 6.257, 20.241], [7.633, 2.16, 16.914], [0.59, 9.16, 24.488], [7.588, 6.354, 24.428], [4.249, 5.153, 20.543], [2.338, 5.062, 24.06], [7.588, 2.476, 22.962], [8.421, 10.073, 16.9], [2.85, 1.434, 13.765], [0.589, 2.475, 22.961], [5.839, 3.595, 22.666], [7.574, 10.37, 19.748], [7.427, 7.522, 16.553], [2.201, 9.993, 18.988], [5.842, 1.069, 22.48], [9.339, 5.061, 24.06], [0.587, 1.101, 24.432], [5.777, 7.768, 18.867], [0.947, 3.622, 16.886], [0.516, 9.336, 15.125], [1.766, 3.75, 11.923], [2.31, 10.596, 12.334], [5.811, 2.424, 18.886], [5.229, 0.42, 14.874], [4.518, 3.014, 16.626], [7.512, 2.171, 20.907], [10.227, 0.182, 18.859], [10.126, 5.425, 18.756], [5.761, 4.971, 18.527], [0.607, 7.277, 20.824], [4.053, 3.775, 18.908], [3.368, 5.219, 16.976], [1.908, 6.679, 14.776], [0.599, 9.3, 11.8], [2.41, 2.277, 18.762], [4.297, 0.795, 16.566], [3.558, 3.182, 12.706], [1.177, 2.501, 15.157], [6.96, 6.793, 14.511], [9.196, 2.798, 19.041], [10.138, 3.727, 14.44], [0.463, 7.683, 13.818], [3.331, 8.864, 16.841], [0.673, 9.939, 17.206]]}, "run_times": ["melt and quench of 2 cells with the learned potential PET-MAD, 64 runs (170 atoms): 4,447 to 6,312 s each on 4 vCPUs (AMD EPYC).", "r²SCAN relaxation, 128 runs (170 atoms): 335 to 3,341 s each on 16 vCPUs (AMD EPYC, Intel Xeon).", "HSE06 single point, 4 runs (170 atoms): 583 to 734 s each on 16 vCPUs (AMD EPYC)."]}